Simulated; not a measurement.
{"property": "adsorption energy beyond DFT", "adsorbate": "HBr", "adsorbate_name": "hydrogen bromide", "adsorbate_formula": "HBr", "surface": "bare anatase TiO₂(101)", "series": ["Adsorption of the hydrides of Ge, As, Se and Br on bare anatase TiO₂(101), changing the element", "Adsorption of the hydrogen halides on bare anatase TiO₂(101), changing the halogen", "Adsorption of HBr on bare oxides, changing the oxide", "Adsorption of HBr on bare TiO₂ and SrTiO₃, changing the form and face"], "definition": "The energy of the slab with one adsorbate, less those of the relaxed clean slab and the free adsorbate, so that a negative one means binding. It has no zero-point, thermal or spin–orbit term.", "slab": "The slab was cut from the bulk crystal, with 4 corrugated layers, of which the lowest is held. Its back is bare and relaxed. Its cell has 96 O and 48 Ti, and one adsorbate on one side, which is 0.86 per nm².", "structures": "A value beyond DFT is from single points in our DFT code on r²SCAN+rVV10's lattice and structures, and not at its own minimum. The structure with the adsorbate is the lowest found in which it stays whole, from poses that learned potentials proposed. Its Br is bonded to 1 Ti of the surface.", "methods": {"RPA": "Exact exchange and the RPA's correlation on PBEsol's orbitals, with PAW, cutoffs of 570 eV for the orbitals and 200 eV for the response, and our DFT code's own corrections for that cutoff and for the mesh. It takes the whole slab, without spin, in a cell 26 Å high, with the Γ point, and the free adsorbate in a box. rSE adds renormalised single excitations.", "the functionals": "Plane-wave PAW DFT in our DFT code, with a dipole correction and Gaussian smearing of 0.01 eV, extrapolated to none. r²SCAN+rVV10 relaxed the slabs at a cutoff of 570 eV with the Γ point. rev-vdW-DF2, RPBE-D3, HSE06-D3 and ωB97M-V are self-consistent single points on those structures, at 510 eV (570 for ωB97M-V). D3 is the dftd3 library's, with zero damping for RPBE and Becke–Johnson damping for HSE06. VASP 6.6.1 repeated the main single points at 600 eV, from two starts of the spins and with a free moment. The free adsorbate is in a box, at Γ. Our DFT code's cutoffs are the middle of a smooth edge, and its single points have its search for lower electronic states. The slab's runs have no spin, and that with the adsorbate was tested for a magnetic state."}, "known_errors": {"beyond DFT": "This sort of face and adsorbate is unchecked against measurements. Against 13 measured energies of small molecules on bare TiO₂, RPA+rSE erred by 0.23 eV (29%) on average, nearly all by binding too strongly, which missed our marks; RPA erred by 0.06 eV (8%) on average, which met our marks; r²SCAN+rVV10 erred by 0.14 eV (18%) in the same cases. rSE can overshoot in bonds to a metal with an empty d shell. In 76 adsorptions on covalent faces, mostly weak ones (with a median of 0.4 eV), correcting a cluster to CCSD(T) moved RPA+rSE by 0.03 eV (6%) on average, and the RPA alone lay 0.09 eV (17%) from the result. In tests of convergence alone, a finer mesh or a higher response cutoff moved the RPA by 0.01 eV (1%) on average.", "the functionals": "Against 25 measured energies of small molecules on bare MgO, TiO₂ and ZnO, r²SCAN+rVV10 passed our check. It missed them by 0.12 eV on average (20% of their mean), always binding too strongly, and changes between like cases by 0.08 eV (23%). The other methods' errors in the energies were 9% in rev-vdW-DF2, 17% in RPBE-D3, 24% in HSE06-D3 and 19% in ωB97M-V. None of those adsorbates had Br, so this case counts as unchecked. In 76 adsorptions of molecules on silicon and, less often, its oxide and nitride, mostly weak ones, the mean differences from our values corrected to CCSD(T) were 8% (0.05 eV) for r²SCAN+rVV10, 10% for rev-vdW-DF2, 12% for ωB97M-V, 15% for RPBE-D3 and 17% for HSE06-D3. In 70 random cases, two searches that were at least as thorough as this one differed by over 0.05 eV in five (by up to 1.2 eV, or about 50%), and in a sixth only one of them found a minimum with the molecule whole. So a lower structure is missed in a few per cent or more. In 25 cases, 1.3 to 2 times the area moved the energy by 0.02 eV on average (1%), and 0.19 at most. In 27 cases on nine crystalline faces, a slab half as thick again moved it by 0.01 eV on average (1%) and 0.08 at most, but on rutile TiO₂(110) the thickness moved it by up to 0.3 eV (12%)."}, "notes": ["In r²SCAN+rVV10 the search also met a lower product of a reaction, so the whole adsorbate is at best metastable."], "adsorption_energy_eV": {"RPA+rSE": -0.48, "RPA": -0.34, "r²SCAN+rVV10": -0.44, "rev-vdW-DF2": -0.35, "RPBE-D3": -0.32, "HSE06-D3": -0.48, "ωB97M-V": -0.43}, "agreement": "All the methods agree on the sign.", "parts_of_RPA+rSE_eV": {"without_correlation": 0.13, "RPA_correlation": -0.47, "single_excitations": -0.14}, "structure": {"about": "In Å, from the slab's nearest atom, with z along the outward normal.", "cell_ang": [[11.325, 0.0, 0.0], [0.0, 10.247, 0.0], [0.0, 0.0, 30.0]], "adsorbate": ["Br 0.00 -2.71 1.97", "H -0.02 -1.34 2.35"], "nearest_atoms_of_the_slab": ["O 0.00 0.00 0.00", "Ti 0.00 -1.63 -0.85", "O -1.90 -2.11 -0.72", "O 1.90 -2.11 -0.72", "O 0.00 -3.56 -1.45", "O -1.88 -5.13 -0.04", "O 1.88 -5.13 -0.04", "Ti -1.89 -3.96 -1.46", "Ti 1.89 -3.96 -1.46", "Ti 0.00 1.15 -1.43"]}, "run_times": ["the RPA on PBEsol's orbitals, in our DFT code (146 atoms): 73 s on one H200.", "the RPA on PBEsol's orbitals, in our DFT code (144 atoms): 75 s on one H100.", "the RPA on PBEsol's orbitals, for the free adsorbate, in our DFT code (2 atoms): 16 s on one H200."]}